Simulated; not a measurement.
{"formula": "Sr2Sn", "space_group": "Pnma", "property": "point defect", "of": {"defect": "Sr vacancy", "site": ["Sr", "4c", 0.0205, 0.25, 0.1793]}, "method": {"name": "r²SCAN supercell at one k-point, searched from several starting structures in PBEsol, corrected for its size, and set against HSE06's band edges", "program": "VASP 6.6.1, with our DFT code for the band edges and the permittivity, and pydefect 0.10.1 for the correction"}, "notes": ["At a charge of 0 or above, the vacancy's holes can bond the anions around it in many ways. So further starting structures brought those anions together, or moved one towards the empty site. The most promising new structures, if any, were also relaxed in r²SCAN, and count where it finds them clearly lower. A still lower one isn't ruled out.", "Only the nearest neighbours are listed, so longer bonds may be left out."], "caution": "Some of these results are doubtful; see the notes after them.", "values": {"host_band_gap_eV": 0.59, "stable_charges": [0, -1, -2], "transition_levels": [{"charges": "0/-1", "above_valence_band_eV": 0.01, "below_conduction_band_eV": 0.58, "kind": "shallow acceptor"}, {"charges": "-1/-2", "above_valence_band_eV": 0.04, "below_conduction_band_eV": 0.55, "kind": "shallow acceptor"}], "formation_energy_with_fermi_level_at_valence_band_top_eV": {"+2": 2.45, "0": 1.92, "-1": 1.93, "-2": 1.98}, "formation_energy_with_fermi_level_in_mid_gap_eV": 1.38, "growth_for_these_energies": {"favours_the_defect": "most", "chemical_potentials_from_elements_at_0_K_eV": {"Sr": -0.67}, "in_equilibrium_with": ["solid SrSn from the Materials Project"]}, "opposite_growth": {"chemical_potentials_from_elements_at_0_K_eV": {"Sr": 0.0}, "in_equilibrium_with": ["elemental Sr"], "adds_to_formation_energy_eV": 0.67}}, "structure": {"cell": {"a": 8.462, "b": 5.377, "c": 10.102}, "sites": [["Sr", "4c", 0.0205, 0.25, 0.1793], ["Sr", "4c", 0.1544, 0.25, 0.5745], ["Sn", "4c", 0.2518, 0.25, 0.8941]], "relaxed_in": "r²SCAN", "starting_structure": "a measured one from the Crystallography Open Database"}, "ground_state": {"method": "r²SCAN", "program": "our DFT code", "energy_above_hull_meV_per_atom": 0, "magnetic_order": "none"}, "notes_on_the_results": {"notes": ["Charges from +2 to −2 were calculated, in a supercell of 48 atoms whose images lie 13.2 Å apart. There, at one mean-value k-point, away from Γ, VASP relaxed 19 defect structures with PBEsol, and then, with r²SCAN, the best at each charge that the defect held. A relaxation stops, often at its first step in the second functional, once it is predicted to gain under 4 meV more in the first or 8 meV in the second, and that gain is counted. One that runs out of steps may have up to 50 meV left. The size correction (after Kumagai and Oba) uses a static permittivity of 21 to 25 by axis, from our DFT code's perturbation theory with r²SCAN. That functional gives this crystal a direct gap of only 0.52 eV, so the permittivity is a rough one, from a coarse k-mesh that avoids the points of high symmetry. Of two sites it is on the one that is lowest at a charge of −2, by 0.07 eV in PBEsol. Its other charges were started only there, and on another site its levels may differ.", "Aligned by the mean electrostatic potential, HSE06's valence-band top lies 0.10 eV below r²SCAN's, and its conduction-band bottom 0.03 eV below r²SCAN's, whose gap is 0.52 eV with the supercell's settings. These values leave out spin–orbit coupling, which narrows the ground state's gap by 0.02 eV. Unless it is said below, a deep level stays put while those edges move, so its depth changes by that edge's shift.", "The level (0/−1) is shallow: no deeper state of its hole was found by a search that began in PBEsol, and a hydrogen-like model with a calculated band mass of 0.4 free-electron masses binds it by roughly 0.011 eV. The level (−1/−2) is shallow: no deeper state of its hole was found by a search that began in PBEsol, and a hydrogen-like model with a calculated band mass of 0.4 free-electron masses binds it by roughly 0.042 eV. No positive state was found to be stable in the gap (though the crossing (+2/−2) lies only 0.12 eV inside the valence band).", "At a charge of −2, its 5 nearest Sn (at first 3.48 to 3.96 Å away) move about 0.25 Å outwards, and its 6 nearest Sr (at first 3.95 to 4.15 Å away) move by up to 0.1 Å outwards and 0.4 Å inwards.", "At a charge of +2 it or the atoms near it can rearrange, but the best such structure that was found misses being stable by 0.53 eV where it comes nearest: one Sn atom nearby moves 4.3 Å, into the empty site, and then has 3 Sn at 3.14 to 3.34 Å and 4 Sr at 3.57 to 3.80 Å.", "With the Fermi level at the valence-band top, the formation energy is 2.53 eV at a charge of +1. By these runs that charge is never stable, and in a larger cell the defect may not keep it.", "The remaining notes are on the crystal's structure and ground state.", "Learned potentials relaxed some other structures of this formula and put them higher, and DFT didn't calculate them, so one may still be lower.", "At its size, the gap in r²SCAN is typically 20 to 40% too narrow, by our tests, and can be under half the real one."], "on_the_method": {"known_error": "This sort of defect wasn't checked systematically, but donors' levels deeper than 0.1 eV were 0.4 eV from measured ones on average, and anion vacancies' 0.6 eV; formation energies were 0.5 eV off for Schottky and Frenkel pairs, nearly all in halides, and a like calculation of neutral oxygen vacancies was 0.8 eV off."}}, "run_times": {"this_property": ["Our DFT code, r²SCAN single point, 2 runs (12 atoms): 14 s (24 k-points) and 25 s (90 k-points) on 4 vCPUs (Intel Xeon).", "Our DFT code, HSE06 single point with band energies (12 atoms, 32 k-points, bands at 2 k-points): 91 s on 32 vCPUs (AMD EPYC).", "Our DFT code, r²SCAN single point with band energies (12 atoms, 54 k-points, bands at 4 k-points): 20 s on 4 vCPUs (Intel Xeon).", "Our DFT code, r²SCAN DFPT permittivity and Born charges with their ground state (12 atoms, 24 k-points): 2.7 min on 16 vCPUs (AMD EPYC).", "Our DFT code, r²SCAN DFPT Γ-point phonons with their ground state (12 atoms, 24 k-points): 6.1 min on 16 vCPUs (AMD EPYC).", "pydefect, finite-size charge corrections, 17 runs: 2 to 3 s each on 4 vCPUs (AMD EPYC), summing to 39 s.", "Its runs, timed or not, include those on the perfect crystal, and any on an element, but not those behind its hull of competing phases."]}}